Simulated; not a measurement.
{"series": "added HBr, on bare Ge(100), with buckled dimers (p(2×2))", "what_changes": "the coverage", "about": "These values are gathered from the members' own records, and the series may have further members that aren't given here. A pair of members is compared in the methods that have both. The methods disagree on it if two put it in opposite orders, each by more than any stated margin, and it's otherwise too close to tell if one is within that margin. Signs are counted likewise. A percentage is null where the mean size is within the margin. Agreement between methods doesn't show that they're right.", "quantities": [{"quantity": "the mean energy of HBr(g) → HBr(surface, split or whole), in eV", "methods_and_checks": ["r²SCAN+rVV10, on the lowest structures that a search on learned potentials and DFT's relaxations found. A mean or a change counts from the starting surface. RPBE, rev-vdW-DF2 and HSE06 are single points on the r²SCAN+rVV10 structures and lattice, and of those only rev-vdW-DF2 has dispersion. The cell keeps the untreated lattice, so a modified layer can be strained. Energies have no zero-point, thermal or spin–orbit terms, and none is a barrier. Against measurements, r²SCAN+rVV10 overbound atoms on metals by a mean 12% of their bonds (28% for halogens), where RPBE erred by 5%, and its shifts of levels were off by 38%. Both missed our marks. No binding energy was checked on a semiconductor."], "members": [{"member": "0.8 per nm², or 1/8 for each (1×1) cell of the unreconstructed face", "note": "The added atoms lie on the surface, and break none of its back bonds. Still whole: 0 of the 1 HBr.", "r²SCAN+rVV10": -2.14, "RPBE": -1.44, "rev-vdW-DF2": -1.77, "HSE06": -1.92}, {"member": "1.6 per nm², or 1/4 for each (1×1) cell of the unreconstructed face", "note": "The added atoms lie on the surface, and break none of its back bonds. Still whole: 0 of the 2 HBr.", "r²SCAN+rVV10": -2.16, "RPBE": -1.47, "rev-vdW-DF2": -1.79, "HSE06": -1.94}, {"member": "3.1 per nm², or 1/2 for each (1×1) cell of the unreconstructed face", "note": "The added atoms lie on the surface, and break none of its back bonds. Still whole: 0 of the 4 HBr.", "r²SCAN+rVV10": -2.19, "RPBE": -1.45, "rev-vdW-DF2": -1.78, "HSE06": -1.96}, {"member": "4.7 per nm², or 3/4 for each (1×1) cell of the unreconstructed face", "note": "Back bonds broken in the cell: 2. Added atoms that lie beneath a neighbour: 0. Atoms other than H, N, O, S and halogens that lie over 1.2 Å from the starting places that they best match: 2 Ge (up to 1.2 Å). Still whole: 0 of the 6 HBr.", "r²SCAN+rVV10": -1.67, "RPBE": -0.97, "rev-vdW-DF2": -1.37, "HSE06": -1.4}, {"member": "6.3 per nm², or 1 for each (1×1) cell of the unreconstructed face", "note": "Back bonds broken in the cell: 6. Added atoms that lie beneath a neighbour: 0. Atoms other than H, N, O, S and halogens that lie over 1.2 Å from the starting places that they best match: 2 Ge (up to 4.7 Å; 2 lifted by over 1.5 Å, and at most 2.9). Still whole: 0 of the 8 HBr. New bonds among the surface's own atoms: 2 Ge–Ge.", "r²SCAN+rVV10": -1.4, "RPBE": -0.75, "rev-vdW-DF2": -1.15, "HSE06": -1.13}], "agreement": {"margin": 0.03, "all methods": {"on_each_member's_sign": {"agree": 5, "disagree": 0}, "on_each_pair's_order": {"agree": 7, "disagree": 0, "too_close_to_tell": 3}}, "RPBE against r²SCAN+rVV10": {"on_each_member's_sign": {"agree": 5, "disagree": 0}, "on_each_pair's_order": {"agree": 7, "disagree": 0, "too_close_to_tell": 3}, "mean_difference": 0.696, "mean_absolute_difference_as_percent_of_the_mean_size": 36.4, "mean_absolute_difference_in_changes_between_members_as_percent_of_their_mean_size": 9.2}, "rev-vdW-DF2 against r²SCAN+rVV10": {"on_each_member's_sign": {"agree": 5, "disagree": 0}, "on_each_pair's_order": {"agree": 7, "disagree": 0, "too_close_to_tell": 3}, "mean_difference": 0.34, "mean_absolute_difference_as_percent_of_the_mean_size": 17.8, "mean_absolute_difference_in_changes_between_members_as_percent_of_their_mean_size": 18.8}, "HSE06 against r²SCAN+rVV10": {"on_each_member's_sign": {"agree": 5, "disagree": 0}, "on_each_pair's_order": {"agree": 8, "disagree": 0, "too_close_to_tell": 2}, "mean_difference": 0.242, "mean_absolute_difference_as_percent_of_the_mean_size": 12.7, "mean_absolute_difference_in_changes_between_members_as_percent_of_their_mean_size": 7.2}}}, {"quantity": "the rise of the vacuum level over the slab's inside, in eV", "methods_and_checks": [{"for": ["0.8 per nm², or 1/8 for each (1×1) cell of the unreconstructed face", "1.6 per nm², or 1/4 for each (1×1) cell of the unreconstructed face", "3.1 per nm², or 1/2 for each (1×1) cell of the unreconstructed face"], "about": "r²SCAN+rVV10, on the lowest structures that a search on learned potentials and DFT's relaxations found. A mean or a change counts from the starting surface. RPBE, rev-vdW-DF2 and HSE06 are single points on the r²SCAN+rVV10 structures and lattice, and of those only rev-vdW-DF2 has dispersion. The cell keeps the untreated lattice, so a modified layer can be strained. Energies have no zero-point, thermal or spin–orbit terms, and none is a barrier. Against measurements, r²SCAN+rVV10 overbound atoms on metals by a mean 12% of their bonds (28% for halogens), where RPBE erred by 5%, and its shifts of levels were off by 38%. Both missed our marks. No binding energy was checked on a semiconductor."}, {"for": ["4.7 per nm², or 3/4 for each (1×1) cell of the unreconstructed face", "6.3 per nm², or 1 for each (1×1) cell of the unreconstructed face"], "about": "r²SCAN+rVV10, on the lowest structures that a search on learned potentials and DFT's relaxations found. A mean or a change counts from the starting surface. RPBE, rev-vdW-DF2 and HSE06 are single points on the r²SCAN+rVV10 structures and lattice, and of those only rev-vdW-DF2 has dispersion. The cell keeps the untreated lattice, so a modified layer can be strained. Energies have no zero-point, thermal or spin–orbit terms, and none is a barrier. Against measurements, r²SCAN+rVV10 overbound atoms on metals by a mean 12% of their bonds (28% for halogens), where RPBE erred by 5%, and its shifts of levels were off by 38%. Both missed our marks. No binding energy was checked on a semiconductor. A rebuilt layer's shift of levels depends on the structure that its search ended in, which all the methods share. In 76 such layers a second search moved it by a mean 22% (0.24 eV) in r²SCAN+rVV10, and by up to 2 eV, with a change of sign. It moved 78 plain overlayers' shifts by a mean 4%, and seven of those by 0.05 to 0.5 eV."}], "members": [{"member": "0.8 per nm², or 1/8 for each (1×1) cell of the unreconstructed face", "r²SCAN+rVV10": 0.24, "RPBE": 0.26, "rev-vdW-DF2": 0.26, "HSE06": 0.27}, {"member": "1.6 per nm², or 1/4 for each (1×1) cell of the unreconstructed face", "r²SCAN+rVV10": 0.42, "RPBE": 0.46, "rev-vdW-DF2": 0.46, "HSE06": 0.47}, {"member": "3.1 per nm², or 1/2 for each (1×1) cell of the unreconstructed face", "r²SCAN+rVV10": 0.73, "RPBE": 0.8, "rev-vdW-DF2": 0.79, "HSE06": 0.83}, {"member": "4.7 per nm², or 3/4 for each (1×1) cell of the unreconstructed face", "r²SCAN+rVV10": 0.87, "RPBE": 0.9, "rev-vdW-DF2": 0.91, "HSE06": 0.98}, {"member": "6.3 per nm², or 1 for each (1×1) cell of the unreconstructed face", "r²SCAN+rVV10": 0.91, "RPBE": 0.95, "rev-vdW-DF2": 0.96, "HSE06": 1.02}], "agreement": {"margin": 0.03, "all methods": {"on_each_member's_sign": {"agree": 5, "disagree": 0}, "on_each_pair's_order": {"agree": 10, "disagree": 0}}, "RPBE against r²SCAN+rVV10": {"on_each_member's_sign": {"agree": 5, "disagree": 0}, "on_each_pair's_order": {"agree": 10, "disagree": 0}, "mean_difference": 0.04, "mean_absolute_difference_as_percent_of_the_mean_size": 6.3, "mean_absolute_difference_in_changes_between_members_as_percent_of_their_mean_size": 6.1}, "rev-vdW-DF2 against r²SCAN+rVV10": {"on_each_member's_sign": {"agree": 5, "disagree": 0}, "on_each_pair's_order": {"agree": 10, "disagree": 0}, "mean_difference": 0.042, "mean_absolute_difference_as_percent_of_the_mean_size": 6.6, "mean_absolute_difference_in_changes_between_members_as_percent_of_their_mean_size": 5.0}, "HSE06 against r²SCAN+rVV10": {"on_each_member's_sign": {"agree": 5, "disagree": 0}, "on_each_pair's_order": {"agree": 10, "disagree": 0}, "mean_difference": 0.08, "mean_absolute_difference_as_percent_of_the_mean_size": 12.6, "mean_absolute_difference_in_changes_between_members_as_percent_of_their_mean_size": 12.3}}}, {"quantity": "the energy to take off GeBr(g), in eV", "methods_and_checks": ["r²SCAN+rVV10. Each value is one local removal from the lowest structure that a search found, with ligands from within 5 Å. What stays behind was only relaxed, so a value is an upper bound, and can jump by several eV between members with the atom that was within reach and how well its hole heals. All the methods share those structures, so their agreement doesn't make such a jump a trend in etching. None has been checked against a measurement. RPBE, rev-vdW-DF2 and HSE06 are single points on the r²SCAN+rVV10 structures and lattice, and of those only rev-vdW-DF2 has dispersion. The cell keeps the untreated lattice, so a modified layer can be strained. Energies have no zero-point, thermal or spin–orbit terms, and none is a barrier."], "members": [{"member": "0.8 per nm², or 1/8 for each (1×1) cell of the unreconstructed face", "note": "Bonds cut: 3 Ge–Ge and 1 Ge–Br. It had none of its 1 ligand, and took 1 from other atoms. Its own record lists a doubt.", "r²SCAN+rVV10": 4.58, "RPBE": 3.31, "rev-vdW-DF2": 3.87, "HSE06": 4.33}, {"member": "1.6 per nm², or 1/4 for each (1×1) cell of the unreconstructed face", "note": "Bonds cut: 3 Ge–Ge and 1 Ge–Br. It had none of its 1 ligand, and took 1 from other atoms. Its own record lists a doubt.", "r²SCAN+rVV10": 4.64, "RPBE": 3.35, "rev-vdW-DF2": 3.93, "HSE06": 4.36}, {"member": "3.1 per nm², or 1/2 for each (1×1) cell of the unreconstructed face", "note": "Bonds cut: 3 Ge–Ge. It had 1 of its 1 ligand already.", "r²SCAN+rVV10": 5.14, "RPBE": 3.68, "rev-vdW-DF2": 4.39, "HSE06": 4.85}], "agreement": {"margin": 0.03, "all methods": {"on_each_member's_sign": {"agree": 3, "disagree": 0}, "on_each_pair's_order": {"agree": 2, "disagree": 0, "too_close_to_tell": 1}}, "RPBE against r²SCAN+rVV10": {"on_each_member's_sign": {"agree": 3, "disagree": 0}, "on_each_pair's_order": {"agree": 3, "disagree": 0}, "mean_difference": -1.34, "mean_absolute_difference_as_percent_of_the_mean_size": 28.0, "mean_absolute_difference_in_changes_between_members_as_percent_of_their_mean_size": 33.9}, "rev-vdW-DF2 against r²SCAN+rVV10": {"on_each_member's_sign": {"agree": 3, "disagree": 0}, "on_each_pair's_order": {"agree": 3, "disagree": 0}, "mean_difference": -0.723, "mean_absolute_difference_as_percent_of_the_mean_size": 15.1, "mean_absolute_difference_in_changes_between_members_as_percent_of_their_mean_size": 7.1}, "HSE06 against r²SCAN+rVV10": {"on_each_member's_sign": {"agree": 3, "disagree": 0}, "on_each_pair's_order": {"agree": 2, "disagree": 0, "too_close_to_tell": 1}, "mean_difference": -0.273, "mean_absolute_difference_as_percent_of_the_mean_size": 5.7, "mean_absolute_difference_in_changes_between_members_as_percent_of_their_mean_size": 7.1}}}, {"quantity": "the energy to take off GeBr₂(g), in eV", "methods_and_checks": ["r²SCAN+rVV10. Each value is one local removal from the lowest structure that a search found, with ligands from within 5 Å. What stays behind was only relaxed, so a value is an upper bound, and can jump by several eV between members with the atom that was within reach and how well its hole heals. All the methods share those structures, so their agreement doesn't make such a jump a trend in etching. None has been checked against a measurement. RPBE, rev-vdW-DF2 and HSE06 are single points on the r²SCAN+rVV10 structures and lattice, and of those only rev-vdW-DF2 has dispersion. The cell keeps the untreated lattice, so a modified layer can be strained. Energies have no zero-point, thermal or spin–orbit terms, and none is a barrier."], "members": [{"member": "1.6 per nm², or 1/4 for each (1×1) cell of the unreconstructed face", "note": "Bonds cut: 3 Ge–Ge and 2 Ge–Br. It had none of its 2 ligands, and took 2 from other atoms. With the rest in its lowest known form it would be 4.00 eV in r²SCAN+rVV10.", "r²SCAN+rVV10": 4.12, "RPBE": 2.68, "rev-vdW-DF2": 3.26, "HSE06": 3.82}, {"member": "3.1 per nm², or 1/2 for each (1×1) cell of the unreconstructed face", "note": "Bonds cut: 3 Ge–Ge, 1 Ge–H and 2 Ge–Br. It had none of its 2 ligands, and took 2 from other atoms.", "r²SCAN+rVV10": 4.21, "RPBE": 2.48, "rev-vdW-DF2": 3.26, "HSE06": 3.71}, {"member": "4.7 per nm², or 3/4 for each (1×1) cell of the unreconstructed face", "note": "Bonds cut: 1 Ge–Br, 1 Ge–H and 2 Ge–Ge. It had 1 of its 2 ligands, and took 1 from other atoms.", "r²SCAN+rVV10": 2.58, "RPBE": 0.8, "rev-vdW-DF2": 1.86, "HSE06": 2.0}, {"member": "6.3 per nm², or 1 for each (1×1) cell of the unreconstructed face", "note": "Bonds cut: 1 Ge–Ge, 2 Ge–H and 1 Ge–Br. It had 1 of its 2 ligands, and took 1 from other atoms.", "r²SCAN+rVV10": 1.91, "RPBE": 0.57, "rev-vdW-DF2": 1.34, "HSE06": 1.4}], "agreement": {"margin": 0.03, "all methods": {"on_each_member's_sign": {"agree": 4, "disagree": 0}, "on_each_pair's_order": {"agree": 5, "disagree": 1}}, "RPBE against r²SCAN+rVV10": {"on_each_member's_sign": {"agree": 4, "disagree": 0}, "on_each_pair's_order": {"agree": 5, "disagree": 1}, "mean_difference": -1.57, "mean_absolute_difference_as_percent_of_the_mean_size": 49.1, "mean_absolute_difference_in_changes_between_members_as_percent_of_their_mean_size": 19.1}, "rev-vdW-DF2 against r²SCAN+rVV10": {"on_each_member's_sign": {"agree": 4, "disagree": 0}, "on_each_pair's_order": {"agree": 5, "disagree": 0, "too_close_to_tell": 1}, "mean_difference": -0.775, "mean_absolute_difference_as_percent_of_the_mean_size": 24.2, "mean_absolute_difference_in_changes_between_members_as_percent_of_their_mean_size": 15.2}, "HSE06 against r²SCAN+rVV10": {"on_each_member's_sign": {"agree": 4, "disagree": 0}, "on_each_pair's_order": {"agree": 5, "disagree": 1}, "mean_difference": -0.473, "mean_absolute_difference_as_percent_of_the_mean_size": 14.7, "mean_absolute_difference_in_changes_between_members_as_percent_of_their_mean_size": 10.1}}}, {"quantity": "the energy to take off GeBr₄(g), in eV", "methods_and_checks": ["r²SCAN+rVV10. Each value is one local removal from the lowest structure that a search found, with ligands from within 5 Å. What stays behind was only relaxed, so a value is an upper bound, and can jump by several eV between members with the atom that was within reach and how well its hole heals. All the methods share those structures, so their agreement doesn't make such a jump a trend in etching. None has been checked against a measurement. RPBE, rev-vdW-DF2 and HSE06 are single points on the r²SCAN+rVV10 structures and lattice, and of those only rev-vdW-DF2 has dispersion. The cell keeps the untreated lattice, so a modified layer can be strained. Energies have no zero-point, thermal or spin–orbit terms, and none is a barrier."], "members": [{"member": "4.7 per nm², or 3/4 for each (1×1) cell of the unreconstructed face", "note": "Bonds cut: 4 Ge–Br, 2 Ge–Ge and 2 Ge–H. It had none of its 4 ligands, and took 4 from other atoms.", "r²SCAN+rVV10": 4.07, "RPBE": 2.19, "rev-vdW-DF2": 3.54, "HSE06": 3.34}, {"member": "6.3 per nm², or 1 for each (1×1) cell of the unreconstructed face", "note": "Bonds cut: 2 Ge–H, 1 Ge–Ge and 3 Ge–Br. It had 1 of its 4 ligands, and took 3 from other atoms.", "r²SCAN+rVV10": 3.74, "RPBE": 1.95, "rev-vdW-DF2": 3.31, "HSE06": 2.98}], "agreement": {"margin": 0.03, "all methods": {"on_each_member's_sign": {"agree": 2, "disagree": 0}, "on_each_pair's_order": {"agree": 1, "disagree": 0}}, "RPBE against r²SCAN+rVV10": {"on_each_member's_sign": {"agree": 2, "disagree": 0}, "on_each_pair's_order": {"agree": 1, "disagree": 0}, "mean_difference": -1.84, "mean_absolute_difference_as_percent_of_the_mean_size": 47.0, "mean_absolute_difference_in_changes_between_members_as_percent_of_their_mean_size": 27.3}, "rev-vdW-DF2 against r²SCAN+rVV10": {"on_each_member's_sign": {"agree": 2, "disagree": 0}, "on_each_pair's_order": {"agree": 1, "disagree": 0}, "mean_difference": -0.48, "mean_absolute_difference_as_percent_of_the_mean_size": 12.3, "mean_absolute_difference_in_changes_between_members_as_percent_of_their_mean_size": 30.3}, "HSE06 against r²SCAN+rVV10": {"on_each_member's_sign": {"agree": 2, "disagree": 0}, "on_each_pair's_order": {"agree": 1, "disagree": 0}, "mean_difference": -0.745, "mean_absolute_difference_as_percent_of_the_mean_size": 19.1, "mean_absolute_difference_in_changes_between_members_as_percent_of_their_mean_size": 9.1}}}]}